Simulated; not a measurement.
{"formula": "CaZn2N2", "space_group": "P-3m1", "property": "the gap and the moments in a hybrid functional", "method": {"name": "a hybrid functional, starting from the crystal as relaxed in r²SCAN", "program": "dft", "settings": {"hybrid": "r2SCAN0"}, "run_in": "r²SCAN0", "as_run": ["The DFT code calculated the crystal as relaxed in r²SCAN, with no atom moved, in r²SCAN0, which has 25% exact exchange at every range, with the rest of exchange and correlation from r²SCAN."], "in_general": "Bands and any moments are made self-consistent in the hybrid from the ground state's magnetic order, with atoms held and without spin–orbit coupling. The less a crystal screens, the more exact exchange it needs. In our tests against 125 nonmagnetic solids' measured gaps, HSE06 was mostly nearer where PBE0 gave under 5 eV, which averaged 0.5 too wide. PBE0 was nearer above. Beyond 6.5 eV both fell short. The DFT code gives the levels and the moments, and our own scripts find the band edges among them."}, "notes": ["The DFT code calculated the crystal as relaxed in r²SCAN, with no atom moved, in r²SCAN0, which has 25% exact exchange at every range, with the rest of exchange and correlation from r²SCAN."], "values": {"band_gap_by_r²SCAN0_in_eV": 2.83}, "structure": {"cell": {"a": 3.44, "c": 5.977}, "sites": [["Ca", "1a", 0, 0, 0], ["Zn", "2d", "1/3", "2/3", 0.3617], ["N", "2d", "1/3", "2/3", 0.7387]], "relaxed_in": "r²SCAN", "starting_structure": "a calculated one from the Materials Project"}, "notes_on_the_results": {"notes": ["Band gap (r²SCAN0): 2.83 eV, direct, at Γ. r²SCAN's own gap is 1.13 eV, and direct."]}, "run_times": {"this_calculation": ["r²SCAN0 single point (5 atoms, 288 k-points): 6 s on 16 vCPUs (AMD EPYC)."]}}